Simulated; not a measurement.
{"formula": "ScAlO3", "space_group": "Pnma", "property": "the elastic constants, and the bulk, shear and Young's moduli", "method": {"name": "small strains, starting from the crystal as relaxed in r²SCAN", "program": "VASP 6.6.1", "run_in": "r²SCAN", "as_run": ["VASP strained the relaxed crystal, in r²SCAN."], "in_general": "The cell is strained slightly along each independent direction, its atoms are relaxed, and the elastic constants are read from the stresses, in the ground state's own method and magnetic order. The moduli are Hill's means for a dense polycrystal at 0 K. They say how a perfect crystal gives at first, and nothing of when it yields or breaks. Our DFT code, VASP or ABINIT gives the forces and stresses, and our own scripts fit the constants to them. Outside our DFT code they also relax the atoms, and they correct VASP's stress for its cutoff."}, "notes": ["VASP strained the relaxed crystal, in r²SCAN."], "values": {"bulk_modulus_in_GPa": 230, "shear_modulus_in_GPa": 133, "Young's_modulus_in_GPa": 335}, "structure": {"cell": {"a": 5.22, "b": 7.206, "c": 4.926}, "sites": [["Sc", "4c", 0.0695, 0.25, 0.4784], ["Al", "4a", 0, 0, 0], ["O", "4c", 0.4556, 0.25, 0.6206], ["O", "8d", 0.1948, 0.5616, 0.6915]], "relaxed_in": "r²SCAN", "starting_structure": "a measured one from the Crystallography Open Database"}, "notes_on_the_results": {"notes": ["Elastic constants in GPa (atoms relaxed under strains of about 1%, x along a and y in the plane of a and b): C₁₁ = 463, C₁₂ = 159, C₁₃ = 140, C₂₂ = 329, C₂₃ = 141, C₃₃ = 415, C₄₄ = 129, C₅₅ = 122, C₆₆ = 169.", "A polycrystal, by Hill's mean: bulk modulus 230 GPa, shear modulus 133 GPa, Young's modulus 335 GPa, Poisson's ratio 0.26."]}, "run_times": {"this_calculation": ["The learned potential PET-OMat, finite-difference Hessian to precondition DFT's relaxation, 7 runs (20 atoms): 10 to 12 s each on 4 vCPUs (AMD EPYC), summing to 76 s.", "VASP, r²SCAN relaxation in a fixed cell for the elastic constants, 7 runs (20 atoms, 96 k-points): from 3.5 min (2 steps) to 8.3 min (3 steps) on 16 vCPUs, summing to 48 min.", "Together these used 13 vCPU-hours."]}}